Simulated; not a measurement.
{"material": "amorphous SiO₂/largely crystalline HfO₂ with an oxide layer of 50% Ti and 50% U", "family": "dipole layers between amorphous silica and largely crystalline hafnia", "design": {"dopant": "U", "codopant": "Ti", "share": 50}, "added_cations_1e14_per_cm2": {"Ti": 3.63, "U": 3.63}, "method": "Learned potentials made this structure. NEP89 quenched the two films, and PET-MAD relaxed them, and then, with every mass set to 25 u, melted the middle of the stack at 5000 K, held it at 3200 K for 4.5 ps, cooled it to 1400 K in 9 ps and then to 100 K, and relaxed it. r²SCAN at 500 eV (PAW, Γ point, dipole correction) then relaxed it for up to 12 steps, towards 0.12 eV/Å. Atoms tagged 0 stayed where the potentials put them, and those tagged 2 moved as one body. The undoped stacks' and crystalline oxides' values were calculated beforehand in the DFT code, with the same PAW files. A threshold shift is the vacuum step of a blank, which is the same stack with a layer of HfO₂, less this stack's.", "check_against_measurements": "This method missed its check: for six elements, differences between mean shifts were 0.32 V off, where 0.25 was allowed and predicting no change gives 0.44. That supports a large change's direction, and not its size. The other quantities are unchecked. Measured with Ti alone, in other stacks: about +0.25 V for 1 nm of its oxide (Maeng et al., Applied Physics Letters 96, 082905, 2010). No measured shift was compared for U.", "limits": "There is no silicon channel, gate metal or fixed charge, and the layer was put at the interface by hand. The potentials have no explicit long-range electrostatics. PET-MAD's energies favour large dipoles more than r²SCAN's do, so it probably exaggerates differences between layers. The slab's free faces can set its gap. The melt's height is fixed by an assumed volume for each oxide, which the added thickness mostly repeats.", "note": "This is one small glass. Its step scatters from glass to glass by 0.6 to 1.2 V, depending on the layer, so only the mean of many is a prediction. A state's shares are as the DFT code divides it among the atoms, and another division would give other shares.", "zero_of_the_shifts": "The blank only adds HfO₂ to HfO₂, which should shift nothing, yet its vacuum step lies 0.26 ± 0.05 V from that of the stack with no layer, for an unknown cause. So the zero of these shifts is unsure by about that much, and those from the blank were mostly more negative than the measured ones. This layer's mean shift is negative from the blank and positive from the stack with no layer, so the calculation doesn't show which way it moves a threshold.", "threshold_shift_of_all_cells_V": {"mean": -0.193, "standard_error": 0.068, "cells": 116, "mean_from_the_stack_with_no_layer": 0.072}, "left_out_of_the_mean_because": "the gap was under 0.2 eV", "r2SCAN": {"vacuum_step_hafnia_less_silica_eV": -2.844, "slab_gap_eV": 0.028, "highest_filled_state_shares": {"O": 0.95, "Si": 0.05, "Hf": 0.0, "Ti": 0.0, "U": 0.0}, "lowest_empty_state_shares": {"O": 0.11, "Si": 0.0, "Hf": 0.01, "Ti": 0.0, "U": 0.88}, "threshold_shift_V": 0.845, "largest_force_left_eV_per_angstrom": 0.119, "dopants": {"Ti": {"effective_coordination_number": 4.36, "oxygen_bond_angstrom": 1.868, "share_of_its_oxygens_on_Si": 0.2, "share_of_its_oxygens_on_Hf": 0.53}, "U": {"effective_coordination_number": 4.06, "oxygen_bond_angstrom": 1.97, "share_of_its_oxygens_on_Si": 0.06, "share_of_its_oxygens_on_Hf": 0.62}}, "Si_O_Si_bridges": 45, "oxygens_on_one_Si": 6, "O_O_bonds": 0}, "structure_from_the_learned_potentials": {"cell_angstrom": [10.5, 10.5, 30.0], "elements": "O O O O Si O O Si O O O Si O O Si O O Si O O O O O O O O O O Si O Si O Si O O Si O Si O O O O Si O Si O O Si O O Si Si Si O O Si O O O O O Si Si O Si Si O Si Si Si O O O O O O O O O O O Hf Hf O Hf Hf O O O O O O O O O O O O O Hf O Hf O Hf O O O Hf O O O O Hf O O O O O Hf O Hf O Hf Hf Hf Hf Hf Hf Hf Hf O O O Hf Hf O O Hf O O O Hf O Hf O O O O O Ti O Ti O O O U O O O O O O O O U U Ti U O Ti O O", "tags": "1011110101001111001100110100100110001000100101010101011100000001010010011121111122212121112221212222221212111222111122121121111121221222222211121111111111111111111111111111", "positions_angstrom": [[1.322, 1.836, 10.167], [8.316, 8.392, 5.565], [4.492, 5.48, 12.601], [1.155, 0.129, 12.151], [1.162, 1.71, 11.799], [8.688, 4.606, 12.285], [6.318, 6.711, 5.386], [4.08, 5.642, 14.15], [1.421, 1.264, 5.64], [6.334, 0.303, 10.5], [6.534, 1.057, 6.065], [5.37, 5.598, 6.078], [4.47, 2.061, 9.877], [4.262, 5.335, 9.893], [8.686, 8.718, 11.552], [10.285, 2.478, 12.154], [9.181, 1.003, 5.707], [1.27, 0.757, 8.937], [8.192, 10.085, 12.222], [7.736, 2.17, 11.729], [0.269, 9.429, 5.841], [5.67, 9.144, 5.873], [2.226, 1.836, 19.916], [3.304, 7.569, 9.012], [2.613, 5.385, 7.681], [6.608, 5.616, 11.05], [7.86, 4.992, 8.243], [8.038, 2.604, 7.423], [5.043, 5.974, 11.169], [3.978, 0.631, 5.841], [2.709, 4.539, 6.297], [9.106, 6.136, 10.216], [3.622, 8.366, 10.398], [3.137, 3.019, 6.594], [5.168, 0.045, 8.139], [8.206, 8.943, 8.465], [1.05, 9.816, 9.664], [0.126, 0.5, 6.224], [1.202, 4.577, 5.705], [2.591, 0.856, 8.01], [6.243, 0.767, 16.156], [9.595, 8.329, 7.887], [6.825, 8.054, 6.148], [4.861, 7.59, 11.115], [2.78, 1.459, 6.51], [9.802, 1.205, 14.729], [8.992, 4.563, 5.903], [8.116, 5.908, 11.495], [10.44, 6.802, 5.913], [6.022, 0.626, 13.14], [10.389, 5.257, 6.386], [1.105, 9.319, 11.208], [3.793, 6.082, 8.522], [10.276, 8.523, 11.638], [9.296, 3.575, 9.972], [7.05, 0.703, 11.872], [3.939, 5.173, 5.409], [8.042, 10.459, 7.9], [7.034, 8.044, 7.777], [0.086, 0.824, 7.836], [4.993, 6.322, 7.479], [9.786, 8.22, 6.271], [7.77, 4.099, 6.893], [8.15, 8.758, 10.042], [9.235, 4.966, 9.112], [4.931, 0.576, 9.667], [6.305, 4.276, 6.235], [5.329, 0.082, 6.516], [8.983, 3.172, 11.526], [7.97, 1.132, 6.788], [10.423, 5.112, 8.02], [2.32, 8.276, 11.386], [8.167, 5.726, 14.799], [10.134, 3.531, 20.96], [5.763, 7.054, 24.559], [4.585, 6.965, 17.305], [4.61, 9.034, 18.997], [4.452, 3.698, 20.992], [4.677, 0.122, 20.991], [5.045, 1.898, 19.107], [8.525, 1.803, 22.797], [1.805, 8.8, 24.186], [4.392, 0.051, 23.086], [0.229, 5.584, 16.122], [9.639, 3.553, 23.086], [8.046, 3.679, 18.569], [5.803, 5.298, 22.603], [4.223, 1.962, 15.134], [2.189, 9.311, 19.642], [9.805, 6.976, 20.956], [8.204, 7.049, 24.612], [2.953, 0.051, 24.61], [3.276, 5.301, 22.798], [7.23, 10.431, 20.723], [0.512, 7.053, 24.558], [1.755, 6.808, 20.088], [5.763, 3.55, 24.561], [0.555, 8.799, 22.601], [2.953, 3.55, 24.614], [1.804, 5.3, 24.186], [8.204, 0.05, 24.61], [7.057, 8.8, 24.187], [3.779, 0.636, 17.382], [1.805, 1.799, 24.186], [10.126, 10.435, 20.956], [0.553, 5.301, 22.599], [3.371, 9.983, 14.187], [0.563, 8.624, 20.465], [4.574, 7.166, 20.89], [3.276, 1.802, 22.797], [8.527, 8.8, 22.797], [8.524, 5.302, 22.796], [5.277, 5.14, 17.124], [3.414, 7.084, 14.518], [6.826, 5.577, 18.556], [9.914, 8.477, 18.852], [8.204, 3.552, 24.613], [5.803, 1.793, 22.604], [3.431, 7.397, 18.918], [0.553, 1.792, 22.602], [5.767, 5.403, 20.501], [3.931, 3.565, 17.317], [7.056, 1.799, 24.188], [5.996, 8.902, 20.48], [3.377, 3.431, 19.289], [0.416, 5.326, 20.4], [0.027, 1.689, 20.204], [3.503, 0.257, 19.317], [4.39, 3.552, 23.09], [6.477, 1.708, 20.612], [2.953, 7.05, 24.611], [5.804, 8.799, 22.603], [6.52, 3.313, 17.338], [9.642, 0.052, 23.084], [7.056, 5.301, 24.188], [3.276, 8.801, 22.796], [0.513, 3.553, 24.555], [4.391, 7.053, 23.087], [5.763, 0.052, 24.559], [0.512, 0.051, 24.558], [7.053, 8.745, 18.567], [7.185, 9.219, 16.43], [7.014, 3.755, 20.41], [9.641, 7.052, 23.084], [8.491, 1.96, 19.524], [5.271, 5.261, 15.163], [2.198, 7.823, 17.242], [1.538, 10.216, 16.085], [8.208, 7.32, 12.326], [5.084, 0.225, 14.602], [1.36, 2.837, 15.968], [5.062, 1.9, 16.986], [2.902, 4.535, 14.42], [9.555, 3.214, 17.223], [0.43, 8.039, 14.804], [9.398, 7.004, 14.864], [0.372, 1.038, 18.288], [9.475, 5.29, 18.901], [8.308, 7.362, 16.89], [8.673, 10.422, 16.968], [3.902, 9.929, 10.258], [7.122, 7.097, 20.618], [2.223, 2.316, 12.884], [8.182, 8.696, 14.801], [10.27, 1.035, 16.444], [8.367, 7.204, 18.891], [0.583, 4.192, 17.061], [2.733, 8.727, 15.59], [5.361, 9.114, 15.461], [2.653, 2.799, 14.571], [1.5, 4.297, 18.842], [4.2, 5.347, 19.129]]}, "structure_after_r2SCAN": {"cell_angstrom": [10.5, 10.5, 30.0], "elements": "O O O O Si O O Si O O O Si O O Si O O Si O O O O O O O O O O Si O Si O Si O O Si O Si O O O O Si O Si O O Si O O Si Si Si O O Si O O O O O Si Si O Si Si O Si Si Si O O O O O O O O O O O Hf Hf O Hf Hf O O O O O O O O O O O O O Hf O Hf O Hf O O O Hf O O O O Hf O O O O O Hf O Hf O Hf Hf Hf Hf Hf Hf Hf Hf O O O Hf Hf O O Hf O O O Hf O Hf O O O O O Ti O Ti O O O U O O O O O O O O U U Ti U O Ti O O", "tags": "1011110101001111001100110100100110001000100101010101011100000001010010011121111122212121112221212222221212111222111122121121111121221222222211121111111111111111111111111111", "positions_angstrom": [[1.306, 1.863, 10.141], [8.316, 8.392, 5.565], [4.42, 5.464, 12.525], [1.184, 0.191, 12.148], [1.194, 1.764, 11.763], [8.757, 4.671, 12.31], [6.318, 6.711, 5.386], [4.0, 5.757, 14.043], [1.421, 1.264, 5.64], [6.385, 0.419, 10.438], [6.534, 1.057, 6.065], [5.37, 5.598, 6.078], [4.406, 2.067, 9.877], [4.308, 5.318, 9.864], [8.709, 8.771, 11.538], [10.348, 2.557, 12.177], [9.181, 1.003, 5.707], [1.27, 0.757, 8.937], [8.213, 10.15, 12.181], [7.784, 2.239, 11.782], [0.269, 9.429, 5.841], [5.67, 9.144, 5.873], [2.19, 1.992, 19.785], [3.303, 7.558, 9.048], [2.613, 5.385, 7.681], [6.632, 5.615, 11.112], [7.86, 4.992, 8.243], [8.038, 2.604, 7.423], [5.062, 5.972, 11.134], [3.978, 0.631, 5.841], [2.709, 4.539, 6.297], [9.105, 6.157, 10.203], [3.654, 8.378, 10.41], [3.137, 3.019, 6.594], [5.168, 0.045, 8.139], [8.206, 8.943, 8.465], [1.079, 9.825, 9.677], [0.126, 0.5, 6.224], [1.202, 4.577, 5.705], [2.591, 0.856, 8.01], [6.194, 0.902, 16.04], [9.595, 8.329, 7.887], [6.825, 8.054, 6.148], [4.893, 7.587, 11.112], [2.78, 1.459, 6.51], [9.761, 1.233, 14.627], [8.992, 4.563, 5.903], [8.144, 5.942, 11.496], [10.44, 6.802, 5.913], [6.016, 0.697, 13.057], [10.389, 5.257, 6.386], [1.138, 9.36, 11.224], [3.793, 6.082, 8.522], [10.296, 8.584, 11.662], [9.309, 3.598, 9.995], [7.088, 0.778, 11.818], [3.939, 5.173, 5.409], [8.042, 10.459, 7.9], [7.034, 8.044, 7.777], [0.086, 0.824, 7.836], [4.993, 6.322, 7.479], [9.786, 8.22, 6.271], [7.77, 4.099, 6.893], [8.156, 8.764, 10.044], [9.235, 4.966, 9.112], [4.936, 0.612, 9.647], [6.305, 4.276, 6.235], [5.329, 0.082, 6.516], [9.032, 3.232, 11.554], [7.97, 1.132, 6.788], [10.423, 5.112, 8.02], [2.356, 8.325, 11.417], [8.116, 5.868, 14.739], [10.113, 3.705, 20.835], [5.741, 7.231, 24.428], [4.537, 7.134, 17.18], [4.588, 9.203, 18.869], [4.406, 3.863, 20.864], [4.637, 0.302, 20.858], [4.984, 2.061, 18.968], [8.504, 1.98, 22.666], [1.784, 8.977, 24.054], [4.37, 0.228, 22.955], [0.211, 5.707, 16.013], [9.618, 3.73, 22.955], [8.024, 3.838, 18.428], [5.782, 5.474, 22.472], [4.229, 2.131, 15.016], [2.162, 9.461, 19.495], [9.778, 7.147, 20.822], [8.183, 7.226, 24.48], [2.932, 0.227, 24.479], [3.255, 5.478, 22.667], [7.191, 10.615, 20.604], [0.491, 7.23, 24.426], [1.722, 6.972, 19.952], [5.741, 3.727, 24.43], [0.534, 8.976, 22.469], [2.932, 3.727, 24.482], [1.783, 5.477, 24.054], [8.183, 0.227, 24.479], [7.036, 8.976, 24.056], [3.738, 0.781, 17.237], [1.784, 1.975, 24.055], [10.116, 10.614, 20.83], [0.532, 5.478, 22.468], [3.304, 10.136, 14.103], [0.533, 8.797, 20.326], [4.537, 7.334, 20.76], [3.255, 1.979, 22.666], [8.506, 8.977, 22.665], [8.503, 5.478, 22.664], [5.234, 5.304, 17.012], [3.318, 7.213, 14.342], [6.806, 5.732, 18.416], [9.876, 8.67, 18.735], [8.182, 3.729, 24.482], [5.782, 1.969, 22.472], [3.412, 7.562, 18.805], [0.531, 1.969, 22.47], [5.745, 5.572, 20.372], [3.882, 3.727, 17.183], [7.034, 1.976, 24.056], [5.972, 9.082, 20.353], [3.345, 3.588, 19.155], [0.385, 5.496, 20.258], [-0.002, 1.857, 20.064], [3.46, 0.414, 19.173], [4.369, 3.729, 22.959], [6.425, 1.883, 20.476], [2.932, 7.227, 24.48], [5.783, 8.975, 22.472], [6.476, 3.463, 17.222], [9.62, 0.228, 22.953], [7.035, 5.477, 24.057], [3.255, 8.978, 22.665], [0.492, 3.729, 24.424], [4.37, 7.229, 22.956], [5.742, 0.229, 24.428], [0.491, 0.228, 24.426], [7.027, 8.905, 18.443], [7.126, 9.36, 16.306], [6.971, 3.921, 20.276], [9.62, 7.228, 22.953], [8.451, 2.136, 19.404], [5.205, 5.446, 15.065], [2.168, 7.991, 17.128], [1.494, 10.322, 15.957], [8.244, 7.366, 12.321], [5.034, 0.379, 14.494], [1.306, 2.918, 15.85], [5.031, 2.057, 16.858], [2.819, 4.671, 14.386], [9.524, 3.339, 17.09], [0.408, 8.152, 14.719], [9.362, 7.129, 14.728], [0.332, 1.167, 18.176], [9.449, 5.44, 18.77], [8.316, 7.518, 16.752], [8.569, 10.616, 16.822], [3.972, 9.932, 10.283], [7.077, 7.264, 20.499], [2.29, 2.396, 12.807], [8.115, 8.818, 14.691], [10.236, 1.136, 16.334], [8.34, 7.361, 18.754], [0.567, 4.309, 16.931], [2.717, 8.851, 15.473], [5.256, 9.265, 15.395], [2.628, 2.921, 14.484], [1.468, 4.444, 18.713], [4.188, 5.501, 19.0]]}, "run_times": ["melt and quench of 2 cells with the learned potential PET-MAD, 64 runs (172 atoms): 2,239 to 7,518 s each on 4 vCPUs (AMD EPYC, Intel Xeon).", "r²SCAN relaxation, 127 runs (172 atoms): 419 to 7,161 s each on 16 vCPUs (AMD EPYC, Intel Xeon).", "HSE06 single point, 3 runs (172 atoms): 728 to 854 s each on 16 vCPUs (AMD EPYC)."]}